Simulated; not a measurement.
{"formula": "NaAuGe", "space_group": "Imm2", "property": "Seebeck coefficient against doping and temperature", "of": {"carriers": "holes"}, "method": {"name": "Boltzmann equation at a constant relaxation time, on r²SCAN's bands with spin–orbit coupling", "program": "The DFT code and BoltzTraP2 26.3.1", "known_error": "In our tests on six undoped semimetals at 300 K, it had the wrong sign in four, and missed the measured coefficients by 9 to 177 μV/K. In later tests with the DFT code on ScAs and WSi₂, whose bands overlap by over 1 eV, it had the right signs, and missed their small coefficients by up to 7 μV/K. Our only test on a doped crystal whose bands overlap by over 0.1 eV in r²SCAN was Cu₃SbSe₄, which is really a semiconductor, and there it missed measured coefficients by up to 340 μV/K."}, "notes": ["Each mass is that of one parabolic band with as many holes and the same conductivity or Seebeck coefficient. Those are of the holes alone, and count the undoped crystal's own among them.", "The values without an axis are for grains of all orientations side by side.", "While one sign of carrier conducts, the coefficient depends on how the relaxation time changes with energy, and not on its length. The second set of values has scattering in proportion to the density of states, which in doped crystals missed measurements by more, nearly always falling short, and sometimes had the wrong sign. Among undoped semimetals it had the measured sign in CoSi, NbP, NbAs, TaAs and ScAs, but on r²SCAN's bands not in Fe₂VAl.", "Doping only moves the Fermi level in the static crystal's bands, which is crude at 10²¹ per cm³. Phonon drag and polarons are left out, and whether the crystal can be so doped or so heated isn't calculated."], "caution": "Some of these results are doubtful; see the notes after them.", "structure": {"cell": {"a": 4.429, "b": 7.237, "c": 7.54}, "sites": [["Na", "2a", 0, 0, 0], ["Na", "2b", 0, 0.5, 0.1224], ["Au", "4d", 0, 0.2055, 0.4051], ["Ge", "4d", 0, 0.3239, 0.7286]], "relaxed_in": "r²SCAN", "starting_structure": "a measured one from the Crystallography Open Database"}, "values": {"seebeck_coefficient_microvolt_per_K": null}, "ground_state": {"method": "r²SCAN", "program": "dft", "energy_above_hull_meV_per_atom": 0, "magnetic_order": "none"}, "notes_on_the_results": {"notes": ["The interpolation puts a band edge 74 meV beyond every calculated level, which is more than our check allows. So the figures are only a guide, and aren't counted as this crystal's values.", "The undoped crystal's own electrons and holes change the coefficient by 10 μV/K or more up to 10²¹ per cm³ at 300 K, up to 10²¹ at 600 K and up to 10²¹ at 900 K, and the second set's often at heavier doping and lower temperature too. Those values hang on the overlap, and on giving electrons and holes the same relaxation time. r²SCAN can close a real gap.", "The bands have an overlap of 3.33 eV, against an overlap of 3.33 eV without spin–orbit coupling. A narrow gap or an overlap can change much with the method, and these results with it.", "Within 0.3 eV of their top, the valence bands have maxima at a point near k = (0.04, 0, 1) (2 valleys, in one spin–orbit branch) and at the zone-boundary point k = (0, 0, 1) (one valley, in one spin–orbit branch, 0.06 eV lower). Here k is in the reciprocal axes of the conventional cell. Valleys with a barrier of under 15 meV between them count as one. Where the coupling parts the spins, a valley that is named for a point may lie beside it.", "BoltzTraP2 interpolated the bands from 832 k-points that symmetry leaves distinct, and misses further points in and around the overlap by about 11 meV.", "If the real crystal has a gap, even HSE06 may leave it too narrow or closed, since the structure was relaxed without one, which can move the bonds that set it.", "The undoped values hang on the overlap, and the coefficient above all on the assumption that electrons and holes have the same relaxation time. At 300, 600 and 900 K the two sets disagree even in its sign, so the bands alone don't settle it.", "The highest power factor is sought among the dopings of 10¹⁷ to 10²¹ per cm³ that give the coefficient the carriers' own sign, and leave the Fermi level within 0.5 eV of the overlap. At 300, 600 and 900 K it is still rising at one of those limits. At 300, 600 and 900 K its coefficient is under 100 μV/K in size, so the carriers' own conduction of heat would leave a poor thermoelectric.", "The remaining notes are on the crystal's structure and ground state.", "Learned potentials relaxed some other structures of this formula and put them higher, and DFT didn't calculate them, so one may still be lower."]}, "run_times": {"this_property": ["r²SCAN+SOC single point with band energies, 4 runs (6 atoms, 500 k-points): from 19 s (bands at 59 k-points) to 39 s (bands at 262 k-points) on 16 vCPUs (AMD EPYC), summing to 2.1 min.", "BoltzTraP2, band interpolation and Boltzmann transport (6 atoms, 14 bands, 832 irreducible k-points): 33 s on 4 vCPUs (Intel Xeon).", "BoltzTraP2, band interpolation and search for valleys (6 atoms, 14 bands, 832 irreducible k-points): 24 s on 4 vCPUs (Intel Xeon).", "Together these used 38 vCPU-minutes."]}}